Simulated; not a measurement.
{"formula": "Ba3(BO3)As", "space_group": "P6_3/mmc", "property": "large polarons", "method": {"name": "r²SCAN, by Fröhlich's model and Feynman's solution of it, from the band masses, the Born charges and the vibrations at Γ", "program": "dft", "known_error": "In our tests on six simple semiconductors and halides, the electrons' coupling lay within 20% of the value that follows from measurements in five (listed by Devreese, arXiv:cond-mat/0004497) and was half of it in CuCl (whose measured phonon we took from memory), and holes, edges of d or f bands and compounds of Pb, Bi or Po weren't tested."}, "notes": ["Spin–orbit coupling is left out. Where the edge is made of the p, d or f levels of As, it can change a mass severalfold, and the other values change with the mass.", "Masses are in electron masses, at the polar phonons' energy from each band edge, and α is the Fröhlich coupling. The model leaves out short-range forces, which can trap a carrier whatever its α.", "The remaining notes are on the crystal's structure and ground state.", "The gap in r²SCAN is typically 20 to 30% too narrow, by our tests."], "structure": {"cell": {"a": 5.535, "c": 13.911}, "sites": [["Ba", "2b", 0, 0, 0.25], ["Ba", "4f", "1/3", "2/3", 0.6021], ["B", "2c", "1/3", "2/3", 0.25], ["As", "2a", 0, 0, 0], ["O", "6h", 0.4781, 0.9562, 0.25]], "relaxed_in": "r²SCAN", "starting_structure": "a measured one from the Crystallography Open Database"}, "values": {"electron_frohlich_coupling": 2.95, "electron_polaron_binding_meV": 99, "electron_polaron_mass_m_e": 2.1, "hole_frohlich_coupling": 3.37, "hole_polaron_binding_meV": 115, "hole_polaron_mass_m_e": null, "mean_longitudinal_polar_phonon_meV": 32}, "ground_state": {"method": "r²SCAN", "program": "dft", "energy_above_hull_meV_per_atom": 0, "magnetic_order": "none"}, "notes_on_the_results": {"notes": ["ε∞ is 4.82 and ε₀ is 14.2, and 1/ε∞ − 1/ε₀, as a mean over directions, is 0.137. The longitudinal polar modes that screen most lie between 16 and 32 meV.", "Electrons, at Γ: the conductivity mass is 0.99, and α uses ⟨√m⟩² = 1.0, over 2 bands. Summed over the polar modes, α is 2.95, and with a mean phonon of 32 meV the length √(ħ/2mω) is 10.8 Å. The polaron is bound by 98.7 meV, and its mass is 2.1. With the band's anisotropy, the coupling is taken to add to the polaron's mass as α = 3.44 would in a round band. The bands' mixing, which is left out, would make the polaron heavier. By direction and band, the masses run from about 0.53 to 2.4 or more, so one mass stands for them only roughly.", "Holes, at K: the conductivity mass is 0.76, and α uses ⟨√m⟩² = 1.4. Summed over the polar modes, α is 3.37, and with a mean phonon of 32 meV the length √(ħ/2mω) is 9.3 Å. The polaron is bound by 115 meV, and its mass is 4.3. With the band's anisotropy, the coupling is taken to add to the polaron's mass as α = 5.71 would in a round band. By direction and band, the masses run from about 0.27 to 5.4 or more, so one mass stands for them only roughly. The polaron's mass counts as no value, since at so strong a coupling it rises steeply with any error in α, and the carrier may trap itself."]}, "run_times": {"this_property": ["r²SCAN DFPT Γ-point phonons, permittivity and Born charges with their ground state (16 atoms, 50 k-points, 256-point k-mesh for the field's response in a reduced basis): 9.7 min on 16 vCPUs (AMD EPYC).", "r²SCAN single point with band energies, 2 runs (16 atoms, 32 k-points): 5 s (bands at 57 k-points) and 12 s (bands at 42 k-points) on 16 vCPUs (AMD EPYC).", "r²SCAN single point with band energies (16 atoms, 32 k-points, bands at 1 k-point): 8 s on 4 vCPUs (AMD EPYC).", "Together these used 2.7 vCPU-hours."]}}